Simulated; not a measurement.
{"formula": "C15H18O3S", "space_group": "P2_1", "property": "effective masses", "method": {"name": "r²SCAN+rVV10 without spin–orbit coupling or phonons, as the bare bands' conductivity masses, averaged over each edge's carriers at 300 K", "program": "The DFT code and BoltzTraP2 26.3.1"}, "notes": ["A carrier's mass is the harmonic mean over directions.", "The distance to the next band is the least at one k-point, among the states within 0.1 eV of the edge.", "A density-of-states mass gives the effective density of states at 300 K, and can lie under the conductivity mass where a band isn't parabolic.", "Coordinates of k are in the reciprocal axes of the conventional cell.", "The remaining notes are on the crystal's structure and ground state.", "In a crystal of molecules, the gap in r²SCAN+rVV10 was typically 35 to 45% narrower than by G₀W₀ in our tests."], "caution": "Some of these results are doubtful; see the notes after them.", "values": {"electron_mass_mₑ": 7.4, "electron_masses_by_direction_mₑ": {"along b": 3.5, "at 5° from the normal to the bc plane": 11, "at 5° from c": 31}, "electron_density_of_states_mass_mₑ": 8.3, "effective_density_of_conduction_states_at_300_K_per_cm3": 6e+20, "conduction_bottom_at": "zone-boundary point k = (0, 0, 0.5)", "distance_to_the_next_conduction_band_eV": 0.0, "hole_mass_mₑ": 4.9, "hole_masses_by_direction_mₑ": {"at 2° from a": 2.6, "along b": 5.3, "at 2° from the normal to the ab plane": 20}, "hole_density_of_states_mass_mₑ": 4.3, "effective_density_of_valence_states_at_300_K_per_cm3": 2.3e+20, "valence_top_at": "zone-boundary point k = (0, 0, 0.5)", "distance_to_the_next_valence_band_eV": 0.0}, "structure": {"cell": {"a": 6.989, "b": 9.734, "c": 9.965, "beta": 106.27}, "sites": [["C", "2a", 0.0012, 0, 0.3307], ["C", "2a", 0.0426, 0.7001, 0.0394], ["C", "2a", 0.0697, 0.8533, 0.3755], ["C", "2a", 0.1, 0.3431, 0.1754], ["C", "2a", 0.1118, 0.2952, 0.0466], ["C", "2a", 0.1735, 0.0915, 0.4065], ["C", "2a", 0.2134, 0.4742, 0.3947], ["C", "2a", 0.2252, 0.8671, 0.5154], ["C", "2a", 0.2425, 0.431, 0.2573], ["C", "2a", 0.2695, 0.3406, -0.0014], ["C", "2a", 0.317, 0.0065, 0.5225], ["C", "2a", 0.3726, 0.0564, 0.3937], ["C", "2a", 0.403, 0.4726, 0.2071], ["C", "2a", 0.417, 0.4294, 0.0748], ["C", "2a", 0.4279, 0.9726, 0.9952], ["H", "2a", 0.0082, 0.1519, 0.8781], ["H", "2a", 0.024, 0.8119, 0.7858], ["H", "2a", 0.0332, 0.5144, 0.7822], ["H", "2a", 0.0489, 0.2836, 0.6176], ["H", "2a", 0.0807, 0.6192, 0.9754], ["H", "2a", 0.0569, 0.4617, 0.3895], ["H", "2a", 0.1319, 0.527, 0.6385], ["H", "2a", 0.1439, 0.8049, 0.3044], ["H", "2a", 0.1815, 0.7549, 0.088], ["H", "2a", 0.1448, 0.1968, 0.4294], ["H", "2a", 0.2529, 0.5811, 0.4202], ["H", "2a", 0.2793, 0.305, 0.8975], ["H", "2a", 0.3025, 0.411, 0.4805], ["H", "2a", 0.2775, 0.9452, 0.9344], ["H", "2a", 0.3889, 0.9775, 0.3209], ["H", "2a", 0.4275, 0.0836, 0.0108], ["H", "2a", 0.4606, 0.9229, 0.0972], ["H", "2a", 0.4822, 0.1379, 0.4125], ["O", "2a", 0.2615, 0.783, 0.6091], ["O", "2a", 0.2503, 0.0975, 0.7473], ["O", "2a", 0.4898, 0.7126, 0.3365], ["S", "2a", 0.4159, 0.0855, 0.6878]], "relaxed_in": "r²SCAN+rVV10", "starting_structure": "a measured one from the Crystallography Open Database"}, "ground_state": {"method": "r²SCAN+rVV10", "program": "dft", "energy_above_hull_meV_per_atom": 183, "magnetic_order": "none"}, "notes_on_the_results": {"notes": ["HSE06 puts the conduction bottom at zone-boundary point k = (0.5, 0, −0.5), so the electrons' masses may differ from these."], "on_the_method": {"known_error": "We have no test on crystals of molecules or on bands as narrow as its electrons' and holes', whose masses depend strongly on the functional, and whose real carriers often hop as small polarons."}}, "run_times": {"this_property": ["r²SCAN+rVV10 single point with band energies, 6 runs (74 atoms, 20 k-points): from 21 s (bands at 1 k-point) to 3.8 min (bands at 320 k-points) on 16 vCPUs (Intel Xeon), summing to 11 min.", "BoltzTraP2, band interpolation and Boltzmann transport (74 atoms, 10 bands, 366 irreducible k-points): 4 s on 4 vCPUs (Intel Xeon).", "Together these used 3.0 vCPU-hours."]}}